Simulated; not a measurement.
{"subject": "2H-WSe₂ with Te on 6.25% of the Se sites (2.0×10²¹ cm⁻³)", "series": ["Dopants on 6.25% of the Se sites of 2H-WSe₂ (2.0×10²¹ cm⁻³)", "Te on Se in 2H-WSe₂"], "host": {"name": "2H-WSe₂", "space_group": "P6_3/mmc", "conventional_vectors_ang": {"a": [3.3, 0.0, 0.0], "b": [-1.65, 2.858, 0.0], "c": [0.0, 0.0, 13.151]}, "about": "Its lattice was relaxed beforehand in our DFT code, with r²SCAN+rVV10. It's the bulk layered crystal, and not a monolayer. Where the cell has several layers, only one holds a dopant.", "conduction_edge_at": "0.54 of the way from Γ to K", "valence_edge_at": "Γ"}, "cell": {"about": "One neutral dopant in a periodic cell with the undoped lattice, so the dopants form an ordered array, all of them substitutional, with no pairs, clusters or compensating defects. It doesn't show whether so much can be dissolved, or how much of it would be active in a real sample. In particular, one neutral dopant can't form a negative DX centre by taking another's electron.", "formula": "W8Se15Te", "nearest_dopants_apart_ang": 6.6, "vectors_ang": [[6.6, 0.0, 0.0], [3.3, 5.716, 0.0], [0.0, 0.0, 13.151]]}, "structure": {"method": "r²SCAN+rVV10 in VASP 6.6.1 (our patched build), on a k-mesh of 4×4×4, shifted off Γ, with our own optimiser. PBEsol first relaxed 6 starts with no symmetry in a cell of 72 atoms: the dopant on its site, with its neighbours moved out or in, with a bond broken in either of two ways, and shaken. r²SCAN+rVV10 then relaxed the lowest few there, each with the symmetry that it nearly had, and the best once more with no symmetry and a bond stretched. The lowest, and up to three others that might be lower at this concentration, were then relaxed in this cell. A form with less symmetry is taken only if it's lower by about 0.03 eV. In r²SCAN+rVV10, a dopant whose valence differs from the replaced atom's began with a moment, and unless one is given lost it, or was lower without it. A hybrid's own relaxation, which wasn't run, might trap a carrier that this leaves free.", "site": "Se site, beside 3 W", "point_group": "3m", "keeps_the_site's_symmetry": true, "dopant's_move_ang": 0.17, "bonds_ang": ["W 2.700", "W 2.700", "W 2.700"], "the_replaced_atom's_bonds_ang": ["W 2.533", "W 2.533", "W 2.533"], "atoms_near_the_dopant_ang": ["Te 0.000 0.000 0.000", "W 0.000 1.925 1.893", "W -1.667 -0.963 1.893", "W 1.668 -0.963 1.893"]}, "lattice_strain": {"method": "r²SCAN+rVV10 in VASP 6.6.1 (our patched build): the doped cell's stress, less the undoped cell's and corrected for the plane waves' cutoff and the forces left on its atoms, over the host's stiffness. This is the strain that would free the cell, to first order, averaged over the dopant's orientations. It includes the free carriers' own effect. The bands below are at the undoped lattice, and the gap's further change is the undoped host's under this strain, in r²SCAN+rVV10.", "known_error": "Against measured lattices, for 17 dopants in Si, Ge, diamond, GaAs, GaSb and two oxides, the median error in the strain over the dopants' density was 0.25 Å³, or 9%, with every sign right, which passed our check. In those oxides, Nb's in SrTiO₃ was 1% too large, and Sn's in In₂O₃ 37% too small. It has no layered host.", "mean_linear_strain_percent": 0.59, "by_axis_percent": {"across c": 0.392, "along c": 0.984}, "linear_strain_over_the_dopants'_density_ang3": 2.93, "gap's_further_change_eV": 0.043}, "bands": {"method": "Each method is a self-consistent run in VASP 6.6.1 (our patched build) on the structure above, with a Gaussian smearing of 0.08 eV and no spin–orbit coupling. Our own script unfolds its orbitals by projecting them on the host's Bloch states. A doped cell's band edge is where most of the weight of the host's edge state has gone, so the dopant's own states may lie in the gap beyond it. Where the dopant splits degenerate states, an edge or valley is the mean of those that fold onto one k-point of the cell. Changes are from the same cell with no dopant, and an edge's own shift is against the mean potential at the cores of the host's atoms beyond the dopant's neighbours. A share on an atom is that of the weight within all the atoms' spheres. Carriers count as free where over half of their orbital (or 35%, if that gives a whole number of them) lies on the host's few states nearest the edge, or nearly all on its nearest dozen, and the edge itself holds some. Two filled orbitals that share one such state evenly count as one. The plane waves reach 330 eV, with the PAW files Se_GW, Te_GW and W_sv. The array folds host states near the conduction edge onto each other, and the dopant's self-consistent potential mixes them. The scattering potential is the root-mean-square matrix element between those that first become nearly level, about 0.03 eV from the edge and 1.10 Å⁻¹ apart, times the cell's volume. Where a second band is nearly level at the same wavevector, the mean includes the element with it too, which may be zero by symmetry. In the Born approximation the rate of scattering between them goes as its square. It isn't a mobility, and says nothing of scattering between other states. It's left out where the dopant mixes them strongly with further levels.", "known_error": "For 11 isovalent dopants in tetrahedral hosts and In₂O₃, HSE06's change of gap, with the lattice free, always had the measured sign, and a median error of 0.02 eV, or 18% (15 to 34% in the meta-GGAs). It missed our check on the differences between one host's dopants. In our tests on F in ZnO and Al in Si, a cutoff of 620 eV with finer grids moved the meta-GGAs' change of gap, Fermi level and mass by at most 1%. For Al in 54 atoms of Si, a finer k-mesh moved HSE06's by 3%, 1% and under 1%. The array's shape matters. For 147 dopants in two shapes of cell, scaled to one concentration, r²SCAN's change of gap differed by a median of 0.012 eV (28% of it), and for one in ten by over 0.04 eV, or more than its own size.", "HSE06, a screened hybrid": {"k_mesh": "3×3×3, through Γ", "spin": "It was run without spin.", "outcome": "It gives no free carriers.", "undoped_gap_eV": 1.496, "gap_change_eV": -0.061, "conduction_edge": {"shift_eV": -0.04, "weight_kept_percent": 98, "on_the_dopant_percent": 4.6, "split_between": [{"shift_eV": -0.056, "weight_percent": 82}, {"shift_eV": 0.022, "weight_percent": 10}]}, "valence_edge": {"shift_eV": 0.021, "weight_kept_percent": 98, "on_the_dopant_percent": 1.5}, "gap_between_the_cell's_filled_and_empty_bands_at_the_k_points_run_eV": 1.419, "next_valleys": [{"band": "conduction", "at": "0.25 of the way from K to H", "from_the_edge_when_undoped_eV": 0.259, "change_eV": 0.093}, {"band": "valence", "at": "K", "from_the_edge_when_undoped_eV": 0.192, "change_eV": -0.02}], "conduction_band_at_the_level_that_one_electron_for_each_dopant_would_reach": {"slope_over_the_undoped_band's": 1.07, "at_each_pair_of_k_points": [0.97, 1.09, 1.09, 1.09], "with_only_the_seven_nearest_put_down_to_the_array": 1.07, "with_the_array's_own_slowing": 1.05, "weight_kept_percent": 96, "on_the_dopant_percent": 3.8, "mostly_in_its_shell": "p", "on_the_replaced_atom_when_undoped_percent": 2.3}, "scattering_potential_for_electrons_eV_ang3": 13.0}, "r²SCAN, a meta-GGA": {"k_mesh": "6×6×6, shifted off Γ", "spin": "It was run without spin.", "outcome": "It gives no free carriers.", "undoped_gap_eV": 1.136, "gap_change_eV": -0.05, "conduction_edge": {"shift_eV": -0.032, "weight_kept_percent": 98, "on_the_dopant_percent": 4.4, "split_between": [{"shift_eV": -0.047, "weight_percent": 82}, {"shift_eV": 0.022, "weight_percent": 10}]}, "valence_edge": {"shift_eV": 0.017, "weight_kept_percent": 98, "on_the_dopant_percent": 1.3}, "gap_between_the_cell's_filled_and_empty_bands_at_the_k_points_run_eV": 1.072, "next_valleys": [{"band": "conduction", "at": "0.25 of the way from K to H", "from_the_edge_when_undoped_eV": 0.255, "change_eV": 0.081}, {"band": "valence", "at": "K", "from_the_edge_when_undoped_eV": 0.225, "change_eV": -0.022}], "conduction_band_at_the_level_that_one_electron_for_each_dopant_would_reach": {"slope_over_the_undoped_band's": 1.07, "at_each_pair_of_k_points": [0.98, 1.09, 1.09, 1.09], "with_only_the_seven_nearest_put_down_to_the_array": 1.07, "with_the_array's_own_slowing": 1.05, "weight_kept_percent": 96, "on_the_dopant_percent": 3.5, "mostly_in_its_shell": "p", "on_the_replaced_atom_when_undoped_percent": 2.3}, "scattering_potential_for_electrons_eV_ang3": 12.0}, "TASK, a meta-GGA made for band gaps": {"k_mesh": "6×6×6, shifted off Γ", "spin": "It was run without spin.", "outcome": "It gives no free carriers.", "undoped_gap_eV": 1.395, "gap_change_eV": -0.06, "conduction_edge": {"shift_eV": -0.038, "weight_kept_percent": 98, "on_the_dopant_percent": 4.4, "split_between": [{"shift_eV": -0.049, "weight_percent": 83}, {"shift_eV": 0.028, "weight_percent": 14}]}, "valence_edge": {"shift_eV": 0.022, "weight_kept_percent": 98, "on_the_dopant_percent": 1.3}, "gap_between_the_cell's_filled_and_empty_bands_at_the_k_points_run_eV": 1.324, "next_valleys": [{"band": "conduction", "at": "0.25 of the way from K to H", "from_the_edge_when_undoped_eV": 0.096, "change_eV": 0.11}, {"band": "valence", "at": "K", "from_the_edge_when_undoped_eV": 0.222, "change_eV": -0.023}], "scattering_potential_for_electrons_eV_ang3": 9.0}, "LAK, a meta-GGA made for gaps and bonding": {"k_mesh": "6×6×6, shifted off Γ", "spin": "It was run without spin.", "outcome": "It gives no free carriers.", "undoped_gap_eV": 1.201, "gap_change_eV": -0.043, "conduction_edge": {"shift_eV": -0.028, "weight_kept_percent": 98, "on_the_dopant_percent": 4.2}, "valence_edge": {"shift_eV": 0.015, "weight_kept_percent": 98, "on_the_dopant_percent": 1.4}, "gap_between_the_cell's_filled_and_empty_bands_at_the_k_points_run_eV": 1.146, "next_valleys": [{"band": "conduction", "at": "0.25 of the way from K to H", "from_the_edge_when_undoped_eV": 0.263, "change_eV": 0.079}, {"band": "valence", "at": "K", "from_the_edge_when_undoped_eV": 0.223, "change_eV": -0.029}], "conduction_band_at_the_level_that_one_electron_for_each_dopant_would_reach": {"slope_over_the_undoped_band's": 1.07, "at_each_pair_of_k_points": [0.98, 1.09, 1.09, 1.09], "with_only_the_seven_nearest_put_down_to_the_array": 1.07, "with_the_array's_own_slowing": 1.05, "weight_kept_percent": 96, "on_the_dopant_percent": 3.5, "mostly_in_its_shell": "p", "on_the_replaced_atom_when_undoped_percent": 2.3}, "scattering_potential_for_electrons_eV_ang3": 11.0}, "agreement": "The methods agree on the number of free carriers. At the undoped lattice the gap narrows in HSE06, r²SCAN, TASK and LAK."}, "run_times": ["PBEsol relaxation of a doped cell in VASP, 6 runs (72 atoms): 414 to 870 s each on 8 vCPUs (Intel Xeon).", "r²SCAN+rVV10 relaxation of a doped cell in VASP, 2 runs (72 atoms): 999 to 1,546 s each on 32 vCPUs (AMD EPYC, Intel Xeon).", "r²SCAN+rVV10 relaxation of a doped cell in VASP (24 atoms): 606 s on 8 vCPUs (AMD EPYC).", "r²SCAN+rVV10 stress of the doped cell in VASP (24 atoms): 686 s on 16 vCPUs (AMD EPYC).", "r²SCAN+rVV10 stress of the undoped cell in VASP (24 atoms): 367 s on 16 vCPUs (Intel Xeon).", "r²SCAN bands of the doped cell in VASP (24 atoms): 432 s on 16 vCPUs (AMD EPYC).", "r²SCAN bands of the undoped cell in VASP (24 atoms): 156 s on 32 vCPUs (AMD EPYC).", "TASK bands of the doped cell in VASP (24 atoms): 335 s on 16 vCPUs (Intel Xeon).", "TASK bands of the undoped cell in VASP (24 atoms): 168 s on 32 vCPUs (AMD EPYC).", "LAK bands of the doped cell in VASP (24 atoms): 309 s on 16 vCPUs (AMD EPYC).", "LAK bands of the undoped cell in VASP (24 atoms): 246 s on 32 vCPUs (AMD EPYC).", "HSE06 bands of the doped cell in VASP (24 atoms): 2,258 s on 32 vCPUs (AMD EPYC).", "HSE06 bands of the undoped cell in VASP (24 atoms): 2,028 s on 32 vCPUs (AMD EPYC)."]}